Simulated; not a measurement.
{"series": "Permittivity and gap: anatase TiO₂ with n times 1 S for O, in the lowest arrangement found, stress-free", "what_changes": "the share", "about": "These values are gathered from the members' own records, and the series may have further members that aren't given here. A pair of members is compared in the methods that have both. The methods disagree on it if two put it in opposite orders, each by more than any stated margin, and it's otherwise too close to tell if one is within that margin. Signs are counted likewise. A percentage is null where the mean size is within the margin. Agreement between methods doesn't show that they're right.", "quantities": [{"quantity": "1000 over the mean static permittivity", "methods_and_checks": [{"for": ["n = 0"], "about": "DFT in VASP at 0 K, in small ordered cells, from structures that the learned potential PET-MAD proposed. Each functional has its own relaxations. A ferroelectric cell's permittivity is that of one frozen domain. So a dopant or strain that makes it more polar can lower it here, and yet raise it at room temperature, by bringing the Curie point nearer. No such permittivity has a check against measurements. Of the checks against measurements that bear on such cells, r²SCAN+rVV10 passed 1 and missed 2, as the members' records say."}, {"for": ["n = 1 in 16 formula units, Ti₁₆O₃₁S", "n = 1 in 8 formula units, Ti₈O₁₅S"], "about": "DFT in VASP at 0 K, in small ordered cells, from structures that the learned potential PET-MAD proposed. Each functional has its own relaxations. A ferroelectric cell's permittivity is that of one frozen domain. So a dopant or strain that makes it more polar can lower it here, and yet raise it at room temperature, by bringing the Curie point nearer. No such permittivity has a check against measurements. Of the checks against measurements that bear on such cells, r²SCAN+rVV10 passed 1 and missed 3, as the members' records say. It missed the check of changes with doping and alloying. A doped cell is one arrangement in one shape of cell, either of which can decide the sign of a change."}], "members": [{"member": "n = 0", "r²SCAN+rVV10": 21.0, "PBEsol": 19.3, "LDA": 22.4}, {"member": "n = 1 in 16 formula units, Ti₁₆O₃₁S", "note": "By formal charges, its ions' shifts give a polarisation in µC/cm² of 7.8 in r²SCAN+rVV10, 8.1 in PBEsol and 8 in the LDA. Its own record lists a doubt.", "r²SCAN+rVV10": 19.6, "PBEsol": 18.1, "LDA": 19.2}, {"member": "n = 1 in 8 formula units, Ti₈O₁₅S", "note": "By formal charges, its ions' shifts give a polarisation in µC/cm² of 13.9 in r²SCAN+rVV10, 14.2 in PBEsol and 14.2 in the LDA. Its own record lists a doubt.", "r²SCAN+rVV10": 18.9, "PBEsol": 17.7, "LDA": 12.2}], "agreement": {"margin": 0.4, "all methods": {"on_each_member's_sign": {"agree": 3, "disagree": 0}, "on_each_pair's_order": {"agree": 2, "disagree": 0, "too_close_to_tell": 1}}, "PBEsol against r²SCAN+rVV10": {"on_each_member's_sign": {"agree": 3, "disagree": 0}, "on_each_pair's_order": {"agree": 2, "disagree": 0, "too_close_to_tell": 1}, "mean_difference": -1.47, "mean_absolute_difference_as_percent_of_the_mean_size": 7.4, "mean_absolute_difference_in_changes_between_members_as_percent_of_their_mean_size": 23.8}, "LDA against r²SCAN+rVV10": {"on_each_member's_sign": {"agree": 3, "disagree": 0}, "on_each_pair's_order": {"agree": 3, "disagree": 0}, "mean_difference": -1.9, "mean_absolute_difference_as_percent_of_the_mean_size": 14.3, "mean_absolute_difference_in_changes_between_members_as_percent_of_their_mean_size": 385.7}}}, {"quantity": "the permittivity between fields of ±1 MV/cm along the most polarisable axis", "methods_and_checks": [{"for": ["n = 0"], "about": "DFT in VASP at 0 K, in small ordered cells, from structures that the learned potential PET-MAD proposed. Each functional has its own relaxations. Of the checks against measurements that bear on such cells, r²SCAN+rVV10 passed none and missed 1, as the members' records say."}, {"for": ["n = 1 in 16 formula units, Ti₁₆O₃₁S", "n = 1 in 8 formula units, Ti₈O₁₅S"], "about": "DFT in VASP at 0 K, in small ordered cells, from structures that the learned potential PET-MAD proposed. Each functional has its own relaxations. Of the checks against measurements that bear on such cells, r²SCAN+rVV10 passed none and missed 1, as the members' records say. A doped cell is one arrangement in one shape of cell, either of which can decide the sign of a change."}], "members": [{"member": "n = 0", "r²SCAN+rVV10": 57.3, "PBEsol": 62.6, "LDA": 53.1}, {"member": "n = 1 in 16 formula units, Ti₁₆O₃₁S", "note": "The field switches it in r²SCAN+rVV10 and PBEsol. Its own record lists a doubt.", "r²SCAN+rVV10": 90.4, "PBEsol": 95.1, "LDA": 71.2}, {"member": "n = 1 in 8 formula units, Ti₈O₁₅S", "note": "Its own record lists a doubt.", "r²SCAN+rVV10": 79.0, "PBEsol": 82.3, "LDA": 94.0}], "agreement": {"margin": 2.4, "all methods": {"on_each_member's_sign": {"agree": 3, "disagree": 0}, "on_each_pair's_order": {"agree": 2, "disagree": 1}}, "PBEsol against r²SCAN+rVV10": {"on_each_member's_sign": {"agree": 3, "disagree": 0}, "on_each_pair's_order": {"agree": 3, "disagree": 0}, "mean_difference": 4.43, "mean_absolute_difference_as_percent_of_the_mean_size": 5.9, "mean_absolute_difference_in_changes_between_members_as_percent_of_their_mean_size": 6.0}, "LDA against r²SCAN+rVV10": {"on_each_member's_sign": {"agree": 3, "disagree": 0}, "on_each_pair's_order": {"agree": 2, "disagree": 1}, "mean_difference": -2.8, "mean_absolute_difference_as_percent_of_the_mean_size": 16.9, "mean_absolute_difference_in_changes_between_members_as_percent_of_their_mean_size": 103.3}}}, {"quantity": "the gap, in eV", "methods_and_checks": [{"for": ["n = 0"], "about": "DFT in VASP at 0 K, in small ordered cells, from structures that the learned potential PET-MAD proposed. Each functional has its own relaxations, but for the hybrids and any G₀W₀, which are on the r²SCAN+rVV10 structures. Of the checks against measurements that bear on such cells, HSE06 passed 1 and missed none, as the members' records say."}, {"for": ["n = 1 in 16 formula units, Ti₁₆O₃₁S", "n = 1 in 8 formula units, Ti₈O₁₅S"], "about": "DFT in VASP at 0 K, in small ordered cells, from structures that the learned potential PET-MAD proposed. Each functional has its own relaxations, but for the hybrids and any G₀W₀, which are on the r²SCAN+rVV10 structures. Of the checks against measurements that bear on such cells, HSE06 passed 1 and missed none, as the members' records say. A doped cell is one arrangement in one shape of cell, either of which can decide the sign of a change."}], "members": [{"member": "n = 0", "r²SCAN+rVV10": 2.55, "PBEsol": 2.14, "LDA": 2.11, "HSE06": 3.69, "dielectric-dependent hybrid": 3.5, "G₀W₀": 3.91}, {"member": "n = 1 in 16 formula units, Ti₁₆O₃₁S", "note": "Its own record lists a doubt.", "r²SCAN+rVV10": 1.92, "PBEsol": 1.57, "LDA": 1.5, "HSE06": 2.86, "dielectric-dependent hybrid": 2.74}, {"member": "n = 1 in 8 formula units, Ti₈O₁₅S", "note": "Its own record lists a doubt.", "r²SCAN+rVV10": 1.85, "PBEsol": 1.52, "LDA": 1.52, "HSE06": 2.8, "dielectric-dependent hybrid": 2.65}], "agreement": {"margin": 0.02, "all methods": {"on_each_member's_sign": {"agree": 3, "disagree": 0}, "on_each_pair's_order": {"agree": 2, "disagree": 0, "too_close_to_tell": 1}}, "PBEsol against r²SCAN+rVV10": {"on_each_member's_sign": {"agree": 3, "disagree": 0}, "on_each_pair's_order": {"agree": 3, "disagree": 0}, "mean_difference": -0.363, "mean_absolute_difference_as_percent_of_the_mean_size": 17.2, "mean_absolute_difference_in_changes_between_members_as_percent_of_their_mean_size": 11.4}, "LDA against r²SCAN+rVV10": {"on_each_member's_sign": {"agree": 3, "disagree": 0}, "on_each_pair's_order": {"agree": 2, "disagree": 0, "too_close_to_tell": 1}, "mean_difference": -0.397, "mean_absolute_difference_as_percent_of_the_mean_size": 18.8, "mean_absolute_difference_in_changes_between_members_as_percent_of_their_mean_size": 15.7}, "HSE06 against r²SCAN+rVV10": {"on_each_member's_sign": {"agree": 3, "disagree": 0}, "on_each_pair's_order": {"agree": 3, "disagree": 0}, "mean_difference": 1.01, "mean_absolute_difference_as_percent_of_the_mean_size": 47.9, "mean_absolute_difference_in_changes_between_members_as_percent_of_their_mean_size": 28.6}, "dielectric-dependent hybrid against r²SCAN+rVV10": {"on_each_member's_sign": {"agree": 3, "disagree": 0}, "on_each_pair's_order": {"agree": 3, "disagree": 0}, "mean_difference": 0.857, "mean_absolute_difference_as_percent_of_the_mean_size": 40.7, "mean_absolute_difference_in_changes_between_members_as_percent_of_their_mean_size": 21.4}}}]}